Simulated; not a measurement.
{"formula": "Ca2TeO5", "space_group": "C2/c", "property": "band gap", "method": {"name": "HSE06, without phonons or spin–orbit coupling, but for the values that name the coupling", "program": "dft"}, "notes": ["The change that spin–orbit coupling makes to the gap is from HSE06 made self-consistent with it.", "Coordinates of k are in the reciprocal axes of the conventional cell."], "structure": {"cell": {"a": 11.067, "b": 5.427, "c": 7.504, "beta": 109.69}, "sites": [["Ca", "8f", 0.173, 0.4729, 0.3352], ["Te", "4a", 0, 0, 0], ["O", "4e", 0, 0.1249, 0.25], ["O", "8f", 0.1311, 0.2331, 0.0279], ["O", "8f", 0.1338, 0.2392, 0.6007]], "relaxed_in": "r²SCAN", "starting_structure": "a calculated one from the Alexandria database"}, "values": {"band_gap_eV": 4.24, "gap_type": "indirect", "valence_top_at": "zone-boundary point k = (1, 0, 0)", "conduction_bottom_at": "Γ", "least_direct_gap_eV": 4.53, "least_direct_gap_at": "Γ", "band_gap_with_spin_orbit_eV": 4.24, "least_direct_gap_with_spin_orbit_eV": 4.54}, "ground_state": {"method": "r²SCAN", "program": "dft", "energy_above_hull_meV_per_atom": 8, "band_gap_eV": 3.12, "band_gap_with_spin_orbit_eV": 3.13, "magnetic_order": "none"}, "notes_on_the_results": {"notes": ["The remaining notes are on the crystal's structure and ground state.", "Another structure of this formula, one built by analogy with a form of Ca₂UO₅, in space group P2_1/c, lies 6 meV per atom below the crystal."], "on_the_method": {"known_error": "In our tests on crystals other than halides to which it gave 4 to 6 eV, HSE06 missed 14 measured band gaps by 0.4 eV on average, nearly always too narrow, and 28 edges of absorption by as much, either way."}}, "run_times": {"this_property": ["HSE06 single point with band energies, 2 runs (16 atoms): 19 s (30 k-points, bands at 3 k-points) and 19 s (18 k-points, bands at 1 k-point) on 16 vCPUs.", "HSE06+SOC single point with band energies (16 atoms, 18 k-points, bands at 1 k-point): 2.5 min on 16 vCPUs (Intel Xeon).", "Together these used 50 vCPU-minutes."]}}